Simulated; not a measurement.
{"formula": "LaNiAgGe2", "space_group": "I-4m2", "property": "relaxed structure and formation energy", "method": {"name": "r²SCAN", "program": "dft", "known_error": "On alloys and other crystals with few anions or none in our tests, it missed measured formation enthalpies by 0.05 eV per atom and volumes by 1.5% on average. Its competing phases and elements may have used any of our builds. Put on one zero, their energies agreed within 0.13 meV per atom in nine of ten, but about one magnetic run in fifty ended in another state."}, "notes": ["A learned potential took the relaxation's first steps, and DFT finished it. No distortion of lower symmetry was looked for, except any that an order of spins or orbitals brings, so the crystal may be unstable against one.", "The hull is built from a list of measured and predicted phases of these elements, in the same method. Most of those were relaxed by a learned potential and then loosely by DFT, which in a few left the potential's cell as it was.", "In our tests the cohesive energies of 22 transition metals missed by 0.4 eV per atom on average, and a compound carries its elements' errors in proportion.", "The states at the Fermi level are averaged over about 0.1 eV.", "The formation energy is relative to double hcp La, ferromagnetic fcc Ni, fcc Ag and diamond Ge.", "Our list of phases has no other structure of this formula, so none was compared."], "values": {"formation_energy_eV_per_atom": -0.523, "energy_above_hull_meV_per_atom": 125, "cohesive_energy_eV_per_atom": 4.37, "band_gap_eV": 0.0, "states_at_fermi_level_per_eV_per_atom": 0.43, "unenhanced_sommerfeld_coefficient_mJ_per_K2_per_mol_of_atoms": 1.01, "density_g_per_cm3": 7.84, "volume_Å3_per_atom": 19.1, "magnetic_order": "none", "dimensions_of_bonding": 3, "is_polar": false, "nearest_neighbours_Å": {"Ag–Ge": 2.52, "Ni–Ge": 2.52, "La–Ge": 3.3}, "neighbours": {"La": "8 Ge at 3.30 Å, 4 Ni at 3.36 Å and 4 Ag at 3.36 Å [2 more Ge at 3.89 Å]", "Ni": "4 Ge at 2.52 Å, 4 Ag at 3.05 Å and 4 La at 3.36 Å", "Ag": "4 Ge at 2.52 Å, 4 Ni at 3.05 Å and 4 La at 3.36 Å", "Ge": "2 Ni at 2.52 Å, 2 Ag at 2.52 Å, 1 Ge at 2.53 Å and 4 La at 3.30 Å [1 more La at 3.89 Å]"}, "lowest_mixture_of_other_formulas": [{"formula": "LaNiGe2", "space_group": "Cmcm", "share_of_atoms": 0.8, "formation_energy_eV_per_atom": -0.809, "structure_is_from": "the Materials Project"}, {"formula": "Ag", "share_of_atoms": 0.2}], "energy_above_that_mixture_meV_per_atom": 125}, "structure": {"cell": {"a": 4.306, "c": 10.298}, "sites": [["La", "2a", 0, 0, 0], ["Ni", "2c", 0, 0.5, 0.25], ["Ag", "2d", 0, 0.5, 0.75], ["Ge", "4e", 0, 0, 0.3774]], "relaxed_in": "r²SCAN", "before_relaxation": {"source": "a guess, made by putting other elements into a known structure and scaling its cell", "space_group": "I-4m2", "cell": {"a": 4.269, "c": 10.746}, "sites": [["La", "2a", 0, 0, 0], ["Ni", "2c", 0, 0.5, 0.25], ["Ag", "2d", 0, 0.5, 0.75], ["Ge", "4e", 0, 0, 0.3771]]}}, "notes_on_the_results": {"notes": ["No lower state came from starting with parallel or opposed spins."]}, "run_times": {"relaxation_and_ground_state": ["The learned potential PET-OMat, first guess at the structure, which DFT may not use (5 atoms): 8 s on 4 vCPUs (AMD EPYC).", "r²SCAN single point, 11 runs: from 6 s (5 atoms, 392 k-points, light settings) to 35 s (10 atoms, 216 k-points, spin-polarised, light settings) on 4 vCPUs (AMD EPYC), summing to 2.6 min.", "r²SCAN single point (10 atoms, 256 k-points, spin-polarised, light settings): 21 s on 16 vCPUs (AMD EPYC).", "r²SCAN relaxation (5 atoms, 400 k-points, 6 steps): 16 s on 4 vCPUs (AMD EPYC).", "r²SCAN single point with band energies (5 atoms, 512 k-points, bands at 199 k-points): 21 s on 4 vCPUs (AMD EPYC).", "Together these used 19 vCPU-minutes."]}}